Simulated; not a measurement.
{"formula": "KZn2(BO3)Cl2", "space_group": "R32", "property": "electric field gradients and quadrupole couplings", "method": {"name": "r²SCAN", "program": "dft", "known_error": "In our tests on 74 crystals, 83 quadrupole couplings of various elements lay typically 10% from the measured ones, and within 25% four times in five, though small ones can be far off."}, "notes": ["The gradients are for atoms at rest. Vzz is the tensor's principal value of largest size. A coupling is the size of eQVzz/h, for the isotope's tabulated quadrupole moment Q (Stone, IAEA, INDC(NDS)-0833, 2021).", "The remaining notes are on the crystal's structure and ground state.", "The gap in r²SCAN is typically 20 to 30% too narrow, by our tests."], "caution": "Some of these results are doubtful; see the notes after them.", "structure": {"cell": {"a": 4.948, "c": 26.383}, "sites": [["K", "3a", 0, 0, 0], ["Zn", "6c", 0, 0, 0.1944], ["B", "3b", 0, 0, 0.5], ["O", "9e", 0.2774, 0, 0.5], ["Cl", "6c", 0, 0, 0.2798]], "relaxed_in": "r²SCAN", "starting_structure": "a calculated one from the Materials Project"}, "values": {"sites": {"K": {"Vzz_1e21_V_per_m2": 1.26, "asymmetry": 0.0, "isotope": "39K", "quadrupole_coupling_size_MHz": 1.84, "highest_NQR_line_MHz": 0.918}, "Zn": {"Vzz_1e21_V_per_m2": 0.51, "asymmetry": 0.0, "isotope": "67Zn", "quadrupole_coupling_size_MHz": 1.5, "highest_NQR_line_MHz": 0.449}, "B": {"Vzz_1e21_V_per_m2": 2.57, "asymmetry": 0.0, "isotope": "11B", "quadrupole_coupling_size_MHz": 2.52, "highest_NQR_line_MHz": 1.26}, "O": {"Vzz_1e21_V_per_m2": -6.28, "asymmetry": 0.87, "isotope": "17O", "quadrupole_coupling_size_MHz": 3.89, "highest_NQR_line_MHz": 1.05}, "Cl": {"Vzz_1e21_V_per_m2": 9.41, "asymmetry": 0.0, "Vzz_axis": "along c (towards a neighbouring Zn)", "isotope": "35Cl", "quadrupole_coupling_size_MHz": 18.6, "highest_NQR_line_MHz": 9.3}}}, "ground_state": {"method": "r²SCAN", "program": "dft", "energy_above_hull_meV_per_atom": 0, "magnetic_order": "none"}, "notes_on_the_results": {"notes": ["By Löwdin's projections, Cl's p orbital along the axis of Vzz holds 1.83 electrons, and the two across it 1.96 each on average. These counts move charge from anions to cations, so they compare only between sites with like neighbours, and to about 0.03 electron. In our tests an imbalance of under 0.2 electron followed the gradient poorly.", "Where the asymmetry is near 1, Vzz's sign and axis say little."]}, "run_times": {"this_property": ["r²SCAN single point with electric field gradients (9 atoms, 242 k-points): 10 s on 4 vCPUs (AMD EPYC).", "r²SCAN single point (9 atoms, 242 k-points): 14 s on 4 vCPUs (AMD EPYC).", "Together these used 96 vCPU-seconds."]}}